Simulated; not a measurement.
{"formula": "La6Ni2Ir", "space_group": "P2_1/c", "property": "electric field gradients and quadrupole couplings", "method": {"name": "r²SCAN", "program": "our DFT code", "known_error": "These runs use's own PAW data, which differ from the ground state's."}, "notes": ["The gradients are for atoms at rest. Vzz is the tensor's principal value of largest size. A coupling is the size of eQVzz/h, for the isotope's tabulated quadrupole moment Q (Stone, IAEA, INDC(NDS)-0833, 2021). A site's number counts its element's sites in the structure's order.", "Spin–orbit coupling is left out, which can move the gradients at and beside Ir. In our tests it moved some heavy elements' by next to nothing, and Bi's in Bi₂Se₃ by over half.", "At La1, La2, La3 and Ni, a coarser mesh of k-points may change the gradient by up to a quarter, or by 0.04 × 10²¹ V/m² where it is small."], "structure": {"cell": {"a": 6.896, "b": 7.326, "c": 12.421, "beta": 120}, "sites": [["La", "4e", 0.0798, 0.071, 0.2471], ["La", "4e", 0.2728, 0.6783, 0.0908], ["La", "4e", 0.4017, 0.1812, 0.0727], ["Ni", "4e", 0.3293, 0.1058, 0.7839], ["Ir", "2a", 0, 0, 0]], "relaxed_in": "r²SCAN", "starting_structure": "a calculated one from the Alexandria database"}, "values": {"sites": {"La1": {"Vzz_1e21_V_per_m2": 6.08, "asymmetry": 0.6, "isotope": "139La", "quadrupole_coupling_size_MHz": 30.3, "highest_NQR_line_MHz": 6.24}, "La2": {"Vzz_1e21_V_per_m2": -4.89, "asymmetry": 0.7, "isotope": "139La", "quadrupole_coupling_size_MHz": 24.4, "highest_NQR_line_MHz": 4.95}, "La3": {"Vzz_1e21_V_per_m2": 6.07, "asymmetry": 0.41, "isotope": "139La", "quadrupole_coupling_size_MHz": 30.2, "highest_NQR_line_MHz": 6.37}, "Ni": {"Vzz_1e21_V_per_m2": -6.77, "asymmetry": 0.38, "isotope": "61Ni", "quadrupole_coupling_size_MHz": 26.5, "highest_NQR_line_MHz": 13.6}, "Ir": {"Vzz_1e21_V_per_m2": 11.2, "asymmetry": 0.49, "Vzz_axis": "at 18° to its shortest bond (to La)", "isotope": "191Ir", "quadrupole_coupling_size_MHz": 221, "highest_NQR_line_MHz": 115}}}, "ground_state": {"method": "r²SCAN", "program": "our DFT code", "energy_above_hull_meV_per_atom": 50, "magnetic_order": "none"}, "notes_on_the_results": {"notes": ["By Löwdin's projections in our DFT code, Ir's d orbitals hold 8.06 electrons, and dxy + dx²−y² − (dxz + dyz)/2 − dz² is +0.01, with z along the axis of Vzz. These counts move charge from anions to cations, so they compare only between sites with like neighbours, and to about 0.03 electron. A positive imbalance makes Vzz more positive, but uneven p orbitals, which aren't counted, often outweigh it.", "The gradient at Ir is less sure than the known error says.", "The gradient at Ni is less sure than the known error says. In our repeats of gradients over 0.3 × 10²¹ V/m² that passed our other checks, our DFT code's and VASP's sizes differed by over a quarter at 17 of 48 sites of Ni, against 4% of the sites of most other elements."]}, "run_times": {"this_property": ["Our DFT code, r²SCAN single point with electric field gradients (18 atoms, 360 k-points): 3.9 min on 16 vCPUs (Intel Xeon).", "Our DFT code, r²SCAN single point with electric field gradients on a coarser k-mesh as a check (18 atoms, 168 k-points): 2.0 min on 4 vCPUs (Intel Xeon).", "Our DFT code, r²SCAN single point (18 atoms, 168 k-points): 59 s on 16 vCPUs (Intel Xeon).", "Together these used 87 vCPU-minutes."]}}